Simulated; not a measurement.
{"property": "core-level binding energies and their shifts (XPS)", "surface": "bare Cu₂O(111)", "species": "AcOH (acetic acid), adsorbed whole. 1 of its O is bonded to 1 Cu of the surface. It donates 1 hydrogen bond.", "structure_from": "r²SCAN+rVV10 in our DFT code relaxed it, after a search with a learned potential. It's the lowest structure found in which the adsorbate stays whole, and its reactions, which may lead lower, weren't searched for. In that functional it lies at -1.60 eV from the clean slab and the free adsorbate.", "series": ["Core levels after adsorption of the carboxylic acids, RCOOH, on bare Cu₂O(111), changing the group R", "Core levels after adsorption of AcOH on bare oxides, changing the oxide"], "slab": "The slab was cut from the bulk crystal, with 4 trilayers, of which the lowest 2 are held. Its back is bare and relaxed. Here its cell has 34 O, 64 Cu, 2 C and 4 H in all, on 1.24 nm², which makes 0.81 of the added species per nm². This is the stoichiometric face, whose singly bonded Cu have sunk sideways, 1.6 Å from their sites, and move easily. A face without them may be more stable, and wasn't tried. The clean face is metastable, as a rearranged form of a slab of 96 atoms lies about 0.1 eV lower in r²SCAN+rVV10.", "definition": "A binding energy is the energy that takes one electron out of that atom's core shell, with the other electrons relaxed and the nuclei held, as in the main line of an X-ray photoelectron spectrum (XPS). It counts from the clean face's vacuum level, with the substrate's own lines held where they are on the clean face, as spectra are aligned in practice. A measured spectrum counts from the sample's Fermi level, and so lies several eV lower, so it's the distances between the lines here, the substrate's included, that compare with one. A shift is this line less the other, so that a positive one is a higher binding energy. Its initial-state part is the change in the depth of the shell's Kohn–Sham level without a hole, and its final-state part is the rest, which is negative where the hole is better screened. Satellites, multiplets and vibrations are left out.", "method": "Plane-wave PAW DFT in VASP 6.6.1, in r²SCAN, HSE06 and PBEsol, all on that one structure, with a cutoff of 450 eV, real-space projectors, Gaussian smearing of 0.05 eV, the Γ point, and the Coulomb kernel cut off across the vacuum. The PAW files are O, Cu, C and H. Each energy is the difference of two self-consistent total energies, with and without the hole (ΔSCF). The hole is spherical and has no spin, and the rest of the core is frozen. The runs have no spin. The electron leaves the slab. Our own classical correction turns the thin slab, with a hole in every cell, into a thick solid with one hole. It treats the hole as a charge in a layered dielectric (after Komsa and Pasquarello, Phys. Rev. Lett. 110, 095505, 2013), whose permittivity is the slab's own answer to a field in r²SCAN. With a hole the bands' fillings are held, with few or no empty bands, so VASP's warnings of too few bands and of their order are expected. The energy is minimised until a step gains under 3 meV, or for at most 16 steps (twice, if those still gain over 30), in PBEsol from the ground state's orbitals, and then in each other functional from the last one's. That aims at the state which grows out of the ground state, though where the hole pulls an empty level down, electrons can drift into it. Charges are Bader's, from critic2, and count the hole's own. They're only a rough guide to a shift, since a hole makes its atom's basin swell, and the border between two atoms of one element moves easily. So a species' gain of Bader electrons overstates what the hole draws from the slab, most of all where its atom is bonded to the surface. A bond here is a distance within about 0.4 Å of the sum of two covalent radii.", "scale": "The calculation gives only differences, so each functional is made to match one measured line of each element, which no shift depends on: O 1s at 539.9 eV in H2O gas (as given by Ozaki et al., 2016); C 1s at 290.84 eV in CH4 gas (as given by Wang and Chong, 2025); Cu 2p3/2 at 932.7 eV from the Fermi level in copper (as given by the X-Ray Data Booklet), with HSE06 made to match r²SCAN on Cu(hfac)(vtms) gas instead. ", "known_errors": "Our lab check was on OH, water and small molecules on oxides, half of them on TiO₂. r²SCAN missed 14 measured shifts between two lines of one element in one sample by 0.30 eV on average, or 11% of their mean size (HSE06 by 0.31 eV and PBEsol by 0.29 eV), and by 1.1 at most, and had the right sign in 14 of the 14 of 0.2 eV or more. It missed 4 distances between lines of unlike elements by 0.34 eV on average, or 0.16% (HSE06 by 0.26 eV and PBEsol by 0.53 eV), and by 0.5 at most. That met our own marks. It had no case like this one, with such a species on this sort of substrate, so these values' errors may be larger. A transition metal's own line in a compound is less sure: r²SCAN missed 6 measured shifts of Ti, Cr, Fe and Co between gases by 0.45 eV on average, or 18% (HSE06 by 0.30 eV). The scale of Cu is set in a metallic crystal, and carries over to other materials less well. On such scales r²SCAN's binding energies of gases were off from measurements by -0.1 to +0.1 eV for Sn, -1.2 to -0.3 eV for Ti, -1.1 to -0.3 eV for Cr, +0.3 to +0.4 eV for Fe and +0.2 to +0.9 eV for Co (at most 0.3%), and no other element was tested. A distance between such a line and another element's has that error too, and shifts between like compounds should be surer. On the molecules by which we chose the PAW files, r²SCAN's shifts differed on average from those of all-electron PySCF, whose whole core relaxes, by 0.03 eV for O (2%; 8 molecules; 0.05 eV in the final-state part alone), 0.05 eV for C (1%; 10 molecules; 0.03 eV in the final-state part alone) and 0.09 eV for Cu (16%; 3 molecules; 0.10 eV in the final-state part alone). In tests on a few insulators and semiconductors, a line moved by 0.03 eV on average and 0.16 at most with the holes twice as far apart, at the same coverage (21 holes, in PBEsol); by 0.03 eV on average and 0.10 at most with a thicker slab (9 holes, in PBEsol); by 0.01 eV on average and 0.08 at most with a finer k-mesh (15 holes, in PBEsol); by 0.03 eV on average and 0.13 at most with a cutoff of 600 eV and exact projectors (9 holes, in r²SCAN). Between our thin slabs of one compound, the distance of the substrate's own lines from each other varies by up to about 0.4 eV (0.7 in SrTiO₃). No shift of a surface species from a free molecule was checked against measurements, and such a one also has the error of the face's vacuum level. The lines are for this coverage, and include the field of the species in the other cells. In three PBEsol tests outside metals, a quarter of the coverage moved a line by 0.14 to 0.37 eV, or 14 to 27% of the species' change to the vacuum level. A line also depends on its structure: bonds 0.02 Å shorter moved one molecule's Hf 4f by 0.22 eV.", "doubts_on_the_structure": ["Its slab is in a rearranged form, 0.1 eV below that of the clean face whose lines are given here, and its energy counts from that lower one."], "substrate": {"about": "Its own lines are of a hole on one atom near the clean slab's middle, which is only 4 Å under its outermost atoms, moved by their initial-state shifts to the mean of that element's atoms there.", "binding_energy_eV": {"Cu 2p3/2": {"r²SCAN": 937.39, "HSE06": 937.46, "PBEsol": 937.4}, "O 1s": {"r²SCAN": 535.73, "HSE06": 535.67, "PBEsol": 536.01}}, "standard_deviation_of_those_atoms'_levels_in_r²SCAN_eV": {"Cu": 0.1, "O": 0.0}, "electronic_permittivity_in_the_slab's_middle_in_r²SCAN": 10.1, "change_of_the_vacuum_level_from_the_clean_face's_in_r²SCAN_eV": -0.82}, "lines": [{"line": "O 1s", "atom": "O1", "which_is": "O in AcOH, bonded to C, and to Cu of the surface", "atoms_like_it_with_itself": 1, "bond_lengths_ang": {"C": [1.25], "surface Cu": [1.85]}, "height_over_the_clean_face's_outermost_heavy_atom_ang": 1.3, "binding_energy_eV": {"r²SCAN": 538.02, "HSE06": 538.05, "PBEsol": 538.05}, "shifts": [{"from": "the substrate's own line", "eV": {"r²SCAN": 2.29, "HSE06": 2.38, "PBEsol": 2.05}, "initial-state_part_in_r²SCAN_eV": 0.47, "final-state_part_in_r²SCAN_eV": 1.82}, {"from": "free AcOH's O bonded to C", "eV": {"r²SCAN": -0.17, "HSE06": -0.15, "PBEsol": -0.21}, "initial-state_part_in_r²SCAN_eV": 1.99, "final-state_part_in_r²SCAN_eV": -2.16}], "in_r²SCAN": {"bader_charge_without_and_with_the_hole_e": [-1.22, -0.72], "species'_gain_of_bader_electrons_with_the_hole": 0.22, "correction_for_the_hole's_images_already_included_eV": 2.66}}, {"line": "C 1s", "atom": "C2", "which_is": "C in AcOH, bonded to 2 O and C", "atoms_like_it_with_itself": 1, "bond_lengths_ang": {"O": [1.25, 1.29], "C": [1.49]}, "height_over_the_clean_face's_outermost_heavy_atom_ang": 2.2, "doubt": "Its energy was slow to settle, probably as electrons drifted into a level that the hole pulls down. So every functional's value may include some or all of that transfer, and a measured line may be split, or lie higher. ", "binding_energy_eV": {"r²SCAN": 293.4, "HSE06": 294.09, "PBEsol": 293.33}, "shifts": [{"from": "free AcOH's C bonded to 2 O and C", "eV": {"r²SCAN": -1.86, "HSE06": -1.38, "PBEsol": -1.83}, "initial-state_part_in_r²SCAN_eV": 1.46, "final-state_part_in_r²SCAN_eV": -3.32}], "in_r²SCAN": {"bader_charge_without_and_with_the_hole_e": [1.6, 0.4], "species'_gain_of_bader_electrons_with_the_hole": 0.62, "correction_for_the_hole's_images_already_included_eV": 2.39}}, {"line": "O 1s", "atom": "O3", "which_is": "O in AcOH, bonded to H and C", "atoms_like_it_with_itself": 1, "bond_lengths_ang": {"H": [1.05], "C": [1.29]}, "hydrogen_bonds": ["donated to O, 1.44 Å from the H"], "height_over_the_clean_face's_outermost_heavy_atom_ang": 2.2, "doubt": "Its energy was slow to settle, probably as electrons drifted into a level that the hole pulls down. So every functional's value may include some or all of that transfer, and a measured line may be split, or lie higher. ", "binding_energy_eV": {"r²SCAN": 538.57, "HSE06": 538.66, "PBEsol": 538.54}, "shifts": [{"from": "the substrate's own line", "eV": {"r²SCAN": 2.84, "HSE06": 2.99, "PBEsol": 2.53}, "initial-state_part_in_r²SCAN_eV": 0.76, "final-state_part_in_r²SCAN_eV": 2.08}, {"from": "free AcOH's O bonded to H and C", "eV": {"r²SCAN": -1.56, "HSE06": -1.49, "PBEsol": -1.6}, "initial-state_part_in_r²SCAN_eV": 0.67, "final-state_part_in_r²SCAN_eV": -2.23}], "in_r²SCAN": {"bader_charge_without_and_with_the_hole_e": [-1.25, -0.73], "species'_gain_of_bader_electrons_with_the_hole": 0.25, "correction_for_the_hole's_images_already_included_eV": 2.71}}, {"line": "C 1s", "atom": "C4", "which_is": "C in AcOH, bonded to 3 H and C", "atoms_like_it_with_itself": 1, "bond_lengths_ang": {"H": [1.09, 1.09, 1.09], "C": [1.49]}, "height_over_the_clean_face's_outermost_heavy_atom_ang": 3.6, "doubt": "Its energy was slow to settle, probably as electrons drifted into a level that the hole pulls down. So every functional's value may include some or all of that transfer, and a measured line may be split, or lie higher. ", "binding_energy_eV": {"r²SCAN": 291.14, "HSE06": 291.28, "PBEsol": 291.08}, "shifts": [{"from": "free AcOH's C bonded to 3 H and C", "eV": {"r²SCAN": -0.44, "HSE06": -0.33, "PBEsol": -0.48}, "initial-state_part_in_r²SCAN_eV": 0.89, "final-state_part_in_r²SCAN_eV": -1.33}], "in_r²SCAN": {"bader_charge_without_and_with_the_hole_e": [0.03, -1.1], "species'_gain_of_bader_electrons_with_the_hole": 0.19, "correction_for_the_hole's_images_already_included_eV": 3.06}}, {"line": "Cu 2p3/2", "atom": "Cu5", "which_is": "surface Cu bonded to O, and to O of the species", "atoms_like_it_with_itself": 1, "bond_lengths_ang": {"O": [1.84], "species O": [1.85]}, "height_over_the_clean_face's_outermost_heavy_atom_ang": -0.6, "binding_energy_eV": {"r²SCAN": 937.67, "HSE06": 937.75, "PBEsol": 937.67}, "shifts": [{"from": "the substrate's own line", "eV": {"r²SCAN": 0.27, "HSE06": 0.29, "PBEsol": 0.28}, "initial-state_part_in_r²SCAN_eV": -0.11, "final-state_part_in_r²SCAN_eV": 0.38}], "in_r²SCAN": {"bader_charge_without_and_with_the_hole_e": [0.59, 1.16], "correction_for_the_hole's_images_already_included_eV": 2.23}}], "agreement_of_the_functionals": {"shifts_whose_sign_they_agree_on": 7, "shifts_whose_sign_they_disagree_on": 0, "their_mean_span": "0.23 eV, or 17% of the shifts' mean size"}, "clean_face's_top_atoms'_binding_energies_in_r²SCAN_eV": ["O bonded to 3 Cu, 0.0 Å deep: 535.11", "Cu bonded to 2 O, 0.7 Å deep: 937.66", "O bonded to 4 Cu, 1.1 Å deep: 536.13", "Cu bonded to O, 1.2 Å deep: 937.54", "O bonded to 4 Cu, 2.5 Å deep: 535.58"], "structure": {"about": "In Å, with z along the outward normal. The atoms with lines are numbered, and the rest of the species and the slab's nearest atoms follow.", "cell_ang": [[11.965, 0.0, 0.0], [-5.982, 10.362, 0.0], [0.0, 0.0, 23.0]], "atoms": ["O1 0.00 0.00 0.00", "C2 0.08 0.76 0.98", "O3 -0.03 2.05 0.95", "C4 0.37 0.17 2.32", "Cu5 -0.11 0.16 -1.84", "H 1.44 -0.01 2.39", "H -0.13 -0.79 2.42", "H 0.08 0.85 3.12", "H -0.20 2.46 0.00", "O -0.41 3.06 -1.29", "O -0.32 0.16 -3.67", "Cu 1.19 2.64 -2.12", "Cu -1.94 2.29 -1.92", "Cu 1.58 -2.16 -2.04", "Cu 1.23 -0.59 -4.36", "Cu -0.53 4.77 -1.93", "Cu -0.34 1.87 -4.39", "Cu 3.01 0.29 -2.04", "Cu -1.80 -0.72 -4.36", "Cu -1.70 -2.57 -1.91", "O 0.02 -3.11 -2.32", "Cu -3.47 -0.41 -1.95", "O 3.09 -1.40 -1.42"]}, "run_times": ["the ground state of a slab in VASP, in PBEsol and then r²SCAN and then HSE06, with its answer to a field (104 atoms): 1,890 s on 16 vCPUs (AMD EPYC).", "a core hole of a slab in VASP, in PBEsol and then r²SCAN and then HSE06, 5 runs (104 atoms): 1,366 to 2,630 s each on 16 vCPUs (AMD EPYC, Intel Xeon)."]}